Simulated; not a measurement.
{"formula": "Zr2V3Fe", "space_group": "R-3m", "property": "magnetic ground state among collinear orders", "method": {"name": "r²SCAN", "program": "dft", "known_error": "On metals of V to Ni other than oxides and halides in our tests, it told rightly whether a magnet has a net moment or is an antiferromagnet in 82 of 96, made strong magnets' net moments 14% too large on average, and gave moments to 13 of 22 that have no magnetic order. Its competing phases and elements may have used any of our builds. Put on one zero, their energies agreed within 0.13 meV per atom in nine of ten, but about one magnetic run in fifty ended in another state."}, "notes": ["The moments are spins alone, and a site's is that within a sphere whose radius is about 0.4 of its atom's shortest bond.", "Moments that are too large can reverse the polarisation's sign, as they do in iron.", "r²SCAN puts the magnetic metals Cr, Fe and Co too low in energy beside many of their compounds, so one that has been made can seem unstable, most of all where that element is among its competing phases.", "In our tests r²SCAN made most magnetic metals' net moments too large, a few by over half. A weak moment can be several times too large, and even a large one may not be real."], "caution": "Some of these results are doubtful; see the notes after them.", "values": {"magnetic_order": "ferrimagnetic", "kind_of_order_is_decided_in_this_method": true, "net_moment_μB_per_formula_unit": 1.07, "magnetisation_T": 0.13, "site_moments_μB": {"V": 0.7, "Fe": -1.85}, "spin_polarisation_at_fermi_level_percent": -35, "list_of_orders": [{"order": "the ground state's order (spins opposed in all of the Fe–V pairs at 2.52 Å, all at 4.50 Å and none of the Fe–Fe pairs at 5.05 Å)", "energy_meV_per_magnetic_atom": 0}, {"order": "spins opposed in all of the Fe–V pairs at 2.52 Å, half at 4.50 Å and 1/3 of the Fe–Fe pairs at 5.05 Å (0.7 μB on only 2/3 of the V)", "energy_meV_per_magnetic_atom": 10.6}, {"order": "spins opposed in all of the Fe–V pairs at 2.52 Å, none at 4.50 Å and 2/3 of the Fe–Fe pairs at 5.05 Å (0.7 μB on only 1/3 of the V)", "energy_meV_per_magnetic_atom": 15.8}]}, "structure": {"cell": {"a": 5.263, "c": 12.099}, "sites": [["Zr", "6c", 0, 0, 0.3741], ["V", "9d", 0.5, 0, 0.5], ["Fe", "3a", 0, 0, 0]], "relaxed_in": "r²SCAN", "starting_structure": "a calculated one from the Materials Project"}, "ground_state": {"method": "r²SCAN", "program": "dft", "energy_above_hull_meV_per_atom": 3}, "notes_on_the_results": {"notes": ["By their coarse meshes of k-points, the list's energies can be several meV off.", "The polarisation is averaged over about 0.1 eV, and is negative since it favours the minority spin.", "Spins are opposed in all of the Fe–V pairs at 2.52 Å and in none of the V–V pairs at 2.63 Å.", "This is the lowest state found from 16 collinear starts. The list's distances and energies, per V or Fe atom, are from rougher runs with fewer k-points, on the structure relaxed from parallel spins. Some spins of a parallel start turned over by themselves, so there is no relaxed parallel state to compare with. The list leaves out further states, from +16.9 up."]}}